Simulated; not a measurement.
{"material": "amorphous Si₆₈Mg₃₂ oxynitride with 48% N", "nominal_atomic_percent": {"Mg": 13.59, "N": 27.62, "O": 29.92, "Si": 28.88}, "how_its_cells_were_made": "The learned potential PET-MAD-S 1.6 cooled 6 melts of about 101 atoms (starting temperature 3800 to 4400 K) at 83 to 97 K/ps, with its pressure corrected to DFT's, to 45% of their starting temperature, and then to 300 K in a few ps. VASP, in r²SCAN+rVV10 without spin, then relaxed each glass's atoms and volume at 0 K. Springs kept the hot anions from pairing. So fast a quench leaves more disorder than a real glass has, and the composition may really crystallise or unmix.", "cell": "Number 5 of 6. One cell's values scatter about the glass's.", "atoms_in_the_cell": {"Mg": 14, "N": 28, "O": 30, "Si": 29}, "structure": {"method": "A learned potential's quench, last relaxed in r²SCAN+rVV10 by our DFT code.", "cubic_cell_side_angstrom": 10.576, "positions_angstrom": {"Mg": [[2.84, 7.22, 5.12], [6.45, 6.75, 1.01], [8.68, 7.8, 5.63], [2.45, 2.6, 9.59], [8.03, 5.35, 2.84], [6.87, 9.41, 3.51], [0.64, 5.62, 0.47], [7.15, 8.38, 8.94], [1.16, 2.9, 5.9], [4.17, 1.73, 7.26], [9.3, 1.56, 6.41], [1.3, 8.66, 2.87], [9.62, 1.29, 0.02], [1.81, 5.97, 8.41]], "N": [[0.08, 5.0, 2.34], [4.54, 7.49, 0.39], [1.28, 2.83, 3.65], [0.78, 0.9, 6.42], [0.48, 10.51, 3.69], [5.57, 4.42, 6.78], [4.14, 3.51, 2.88], [0.49, 1.72, 9.25], [8.63, 9.66, 2.54], [7.99, 5.07, 6.54], [2.39, 9.28, 5.05], [3.23, 3.22, 5.72], [8.53, 1.17, 4.4], [8.53, 0.22, 7.8], [10.21, 3.41, 7.25], [0.6, 9.65, 8.52], [6.74, 4.4, 9.15], [6.01, 6.93, 8.06], [3.01, 1.1, 3.72], [3.42, 9.34, 2.46], [6.3, 1.63, 9.21], [5.7, 0.23, 6.95], [10.21, 1.71, 2.07], [3.31, 6.03, 6.99], [8.84, 8.09, 7.84], [4.81, 0.96, 1.06], [0.39, 7.19, 9.66], [1.24, 4.36, 9.54]], "O": [[8.79, 3.56, 3.29], [6.09, 5.44, 2.66], [9.68, 9.77, 10.56], [6.65, 2.12, 2.47], [10.54, 6.13, 7.23], [4.68, 8.21, 6.12], [6.69, 3.32, 4.62], [1.16, 8.72, 0.99], [5.63, 9.62, 9.67], [3.67, 6.53, 2.65], [8.79, 5.75, 9.06], [9.19, 3.36, 10.0], [7.11, 8.89, 5.39], [5.43, 3.45, 0.55], [2.07, 1.02, 1.36], [3.2, 9.86, 10.38], [9.08, 6.62, 4.0], [4.16, 3.19, 8.81], [7.95, 5.33, 0.89], [3.62, 8.18, 8.49], [2.77, 1.01, 8.29], [4.21, 5.5, 4.71], [7.45, 2.37, 6.89], [10.54, 4.81, 5.09], [5.87, 8.11, 2.55], [1.17, 6.99, 3.98], [7.68, 8.12, 0.28], [5.09, 10.08, 4.45], [10.2, 9.22, 5.97], [7.5, 0.22, 0.44]], "Si": [[0.93, 10.12, 5.37], [3.49, 10.1, 4.06], [9.78, 6.89, 8.52], [4.22, 8.7, 9.89], [5.19, 2.51, 1.84], [6.95, 3.73, 6.13], [1.33, 1.24, 2.86], [1.21, 0.64, 8.13], [4.47, 7.25, 7.45], [3.35, 0.01, 1.23], [6.0, 0.48, 10.42], [5.6, 3.2, 9.51], [4.59, 5.22, 3.14], [0.03, 3.31, 8.95], [4.36, 7.9, 2.0], [9.73, 4.85, 6.55], [8.15, 4.64, 10.05], [8.36, 9.43, 0.91], [7.01, 0.96, 7.72], [9.66, 9.55, 7.61], [0.47, 8.84, 10.13], [4.03, 4.7, 6.15], [10.4, 3.35, 2.76], [10.56, 5.91, 3.8], [7.67, 2.41, 3.7], [5.7, 9.51, 5.9], [6.63, 5.42, 7.76], [9.46, 0.42, 3.17], [3.06, 2.76, 4.04]]}}, "density": {"method": "The volume that VASP's r²SCAN+rVV10 gave after the learned potential's quench.", "known_error": "It was 4% from the measured density (root mean square) in 45 oxide glasses and dense films.", "g_per_cm3": 2.85}, "thermal_conductivity": {"method": "Calculated by the harmonic theory of Allen and Feldman, in r²SCAN+rVV10 without spin, by our plane-wave PAW DFT code. That relaxed the cell's atoms again at its volume, to 0.003 eV/Å, and found its force constants by perturbation theory, at 500 eV and Γ. They were interpolated to 4×4×4 wavevectors, with the long-ranged forces of the Born charges. A mode's diffusivity sums its couplings to the others by the heat flux, and we gave that sum's delta function a Gaussian's standard deviation of 1.5 meV, which is four spacings of the lower half of the modes. The modes have Bose–Einstein statistics, and the structure is frozen at every temperature. Anharmonicity, the long free paths of sound waves, any electrons' heat and a film's interfaces are left out.", "known_error": "It usually reads low, and it failed its check on films. For about 55 bulk oxide glasses at room temperature, it gave a median 0.8 of the measured value, and 0.65 to 1.1 for eight in ten. About a quarter of those were measured as diffusivities, which we multiplied by our own heat capacities. For 19 oxide and nitride films the median was 0.8 too, but that range was 0.5 to 1.6, and it predicted the changes between one laboratory's films no better than assuming none. In–Zn and In–Ga–Zn oxides read 0.45 to 0.75, and no oxide of Hf or Zr could be checked. Other temperatures are nearly unchecked, and the cold values can be much lower still, as Si₃N₄'s was at 100 K.", "at_300_k_w_per_m_k": 1.17, "along_x_y_and_z_at_300_k_w_per_m_k": [1.1, 1.24, 1.17], "by_temperature_w_per_m_k": {"100 K": 0.487, "150 K": 0.745, "200 K": 0.932, "250 K": 1.07, "300 K": 1.17, "400 K": 1.3, "500 K": 1.38, "600 K": 1.43}}, "dielectric_response": {"method": "Perturbation theory in r²SCAN+rVV10 by our DFT code, on a shifted 2×2×2 mesh, with the ions' part from the harmonic modes at Γ. One soft mode can dominate that part in a cell.", "known_error": "These weren't themselves checked against measurements. In 356 oxide cells both constants were a median 2% above those of a method in VASP, whose static constant erred by about 25% against measured oxides. That one was 1.6 to 1.8 times too high for five of nine films with much La or Zr, and only 0.4 to 0.6 of the four highest measured constants, those of Nb₂O₅, SrTa₂O₆, LaLuO₃ and a bismuth borate.", "electronic_dielectric_constant": 3.21, "static_dielectric_constant": 7.81, "mean_born_charges_e": {"Mg": 2.07, "N": -2.23, "O": -1.9, "Si": 3.12}}, "run_times": ["r²SCAN+rVV10 relaxation, perturbation theory with a field and Allen–Feldman sums in our DFT code (101 atoms): 410 s on 16 vCPUs (AMD EPYC)."]}